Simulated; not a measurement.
{"formula": "AgNiSbS3", "space_group": "P2_12_12_1", "property": "point defect", "of": {"defect": "Te on Sb's site"}, "method": {"name": "r²SCAN supercell at one k-point, searched from several starting structures in PBEsol, corrected for its size, and set against HSE06's band edges", "program": "VASP 6.6.1, with our DFT code for the band edges and the permittivity, our DFT code for the search for higher spins, and pydefect 0.10.1 for the correction"}, "notes": ["Charges from +1 to −1 were calculated, in a supercell of 96 atoms whose images lie 12.8 Å apart. There, at one mean-value k-point, away from Γ, VASP relaxed eleven defect structures with PBEsol, and then, with r²SCAN, the best at each charge that the defect held. A relaxation stops, often at its first step in the second functional, once it is predicted to gain under 4 meV more in the first or 8 meV in the second, and that gain is counted. One that runs out of steps may have up to 50 meV left. The size correction (after Kumagai and Oba) uses a static permittivity of 15 to 21 by axis.", "The remaining notes are on the crystal's structure and ground state.", "r²SCAN puts Cu's and Ag's filled d levels too high, so such a compound's gap is typically 0.6 to 1.1 eV too narrow, and can close."], "caution": "Some of these results are doubtful; see the notes after them.", "structure": {"cell": {"a": 5.075, "b": 7.727, "c": 13.024}, "sites": [["Ag", "4a", 0.0277, 0.1283, 0.4399], ["Ni", "4a", 0.018, 0.6125, 0.7445], ["Sb", "4a", -0.0054, 0.1524, 0.1333], ["S", "4a", 0.1638, 0.1246, 0.911], ["S", "4a", 0.1952, 0.3563, 0.7097], ["S", "4a", 0.2126, 0.6047, 0.8942]], "relaxed_in": "r²SCAN", "starting_structure": "a calculated one from the Open Quantum Materials Database"}, "values": {"host_band_gap_eV": 1.72, "stable_charges": [1, 0, -1], "transition_levels": [{"charges": "+1/0", "above_valence_band_eV": 0.99, "below_conduction_band_eV": 0.73}, {"charges": "0/-1", "above_valence_band_eV": 1.11, "below_conduction_band_eV": 0.61}], "formation_energy_with_fermi_level_at_valence_band_top_eV": {"+1": 0.46, "0": 1.45, "-1": 2.57}, "formation_energy_with_fermi_level_in_mid_gap_eV": 1.32, "growth_for_these_energies": {"favours_the_defect": "most", "chemical_potentials_from_elements_at_0_K_eV": {"Te": -0.25, "Sb": -0.08}, "in_equilibrium_with": ["the phases into which the crystal would decompose, in its place", "solid NiS", "solid AgSbS₂ from the Materials Project", "solid Ag₂Te from our own calculations", "solid Ni₃S₄ from the Materials Project", "solid NiSbS from the Materials Project"]}, "unpaired_electrons": {"+1": 0, "0": 1, "-1": null}, "capture_of_a_carrier": {"charge_before": 0, "captures": "hole", "zero_phonon_line_eV": 0.99, "relaxation_energy_eV": 0.14, "mean_phonon_energy_meV": 20, "huang_rhys_factor": null, "classical_barrier_to_nonradiative_capture_eV": null, "emission_peak_if_radiative_eV": 0.86, "emission_width_at_300_K_eV": 0.2}}, "ground_state": {"method": "r²SCAN", "program": "our DFT code", "energy_above_hull_meV_per_atom": 33, "magnetic_order": "none"}, "notes_on_the_results": {"notes": ["Aligned by the mean electrostatic potential, HSE06's valence-band top lies 0.62 eV below r²SCAN's, and its conduction-band bottom 0.44 eV above r²SCAN's, whose gap is 0.67 eV with the supercell's settings. These values leave out spin–orbit coupling, which narrows the ground state's gap by 0.02 eV. Unless it is said below, a deep level stays put while those edges move, so its depth changes by that edge's shift.", "At a charge of +1, it has 3 S at 2.43 to 2.55 Å, where Sb had 3 S at 2.47 to 2.55 Å. At a charge of 0, with one unpaired electron and 68% of the atoms' spin on one Te, three Ni and one S, it has 3 S at 2.46 to 2.60 Å, where Sb had 3 S at 2.47 to 2.55 Å. At a charge of −1, with two unpaired electrons and 67% of the atoms' spin on one Ni, it has 2 S at 2.50 Å and 1 Ni at 2.61 Å, where Sb had 3 S at 2.47 to 2.55 Å (of which 1 S is now 3.22 Å away), and lies 0.8 Å off the site.", "These energies put the crystal 33 meV per atom above its competing phases of other formulas, so it is taken as level with them, which narrows the chemical potentials' range or fixes them.", "Where a closed shell's last filled and first empty orbitals lay close in energy and were at least partly localised, our DFT code relaxed it in r²SCAN both without spin and as a triplet. For the charge of −1, where they lay 0.42 eV apart, the triplet was then relaxed in VASP too, and there it lies 0.08 eV lower than the closed shell, and so takes its place. So the spin at −1 is unsure in r²SCAN. No state with opposed spins and no net moment was sought.", "At a charge of 0 the defect can capture a hole from the valence-band top, which frees 0.99 eV. The atoms then move, by 2.9 amu^½ Å in mass-weighted distance, and give 0.14 eV to phonons, so the emission peaks at 0.86 eV. Of that relaxation, 0.03 eV is the correction for the cell's size, mostly for the ions' polarisation beyond it. The motion and its forces are only those within the cell. By the forces that set off that motion, the phonons' mean energy is 20 meV. That makes the band 0.12 eV wide at half its height in the cold, and 0.20 eV at 300 K. The classical barrier to capture and the Huang–Rhys factor are too sensitive to the small forces that were left on the initial structure to be given. Any error in HSE06's gap passes into these energies. Stiff modes rule the phonons' mean energy, so a Huang–Rhys factor made from it would be a lower bound. In our tests in GaN, this method's emission peaks were 0.15 to 0.9 eV too low.", "At a charge of −1 the extra electrons spread widely from each of the search's usual starting structures that settled in PBEsol, whose conduction band lies too low. So four distorted starting structures were relaxed again at a k-point where that band lies 0.18 eV higher. The lowest structure that kept those electrons localised was relaxed in r²SCAN at the usual k-point, and kept them there too.", "The charge 0 is stable by only 0.06 eV, which is within this method's error, so it may not be stable at all. Each charge's spin was chosen at a k-point that splits degenerate levels, and in PBEsol unless another came close there or a triplet was run as above, so a higher one may be the true one. Only the nearest neighbours are listed, so longer bonds may be left out."], "on_the_method": {"known_error": "Twenty donors' levels were 0.15 eV from measured ones on average, but the seven deeper than 0.1 eV were 0.4 off and the worst 1.4; formation energies were 0.5 eV off for Schottky and Frenkel pairs, nearly all in halides, and a like calculation of neutral oxygen vacancies was 0.8 eV off."}}, "run_times": {"this_property": ["Our DFT code, r²SCAN single point (24 atoms, 24 k-points): 36 s on 4 vCPUs (Intel Xeon).", "Our DFT code, HSE06 single point with band energies (24 atoms, 30 k-points, bands at 7 k-points): 3.8 min on 32 vCPUs (AMD EPYC).", "Our DFT code, r²SCAN single point with band energies (24 atoms, 48 k-points, bands at 4 k-points): 69 s on 4 vCPUs (Intel Xeon).", "Our DFT code, r²SCAN DFPT Γ-point phonons, permittivity and Born charges with their ground state (24 atoms, 80 k-points, further k-points of its own for the field's response): 9.6 min on 16 vCPUs (Intel Xeon).", "pydefect, finite-size charge corrections, 15 runs: 2 to 3 s each on 4 vCPUs, summing to 37 s.", "Our DFT code, r²SCAN relaxation of a supercell's atoms, to compare its spins (96 atoms, 1 k-point, 3 steps): 12 min on 4 vCPUs (Intel Xeon).", "Our DFT code, r²SCAN relaxation of a supercell's atoms, to compare its spins (96 atoms, 1 k-point, spin-polarised, 5 steps): 3.9 min on 16 vCPUs (Intel Xeon).", "Its runs, timed or not, include those on the perfect crystal, and any on an element, but not those behind its hull of competing phases."]}}